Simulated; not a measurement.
{"formula": "Cu3Ge", "space_group": "Pmmn", "property": "surface energy and work function", "of": {"face": "(1 0 0)", "termination": "Cu3Ge, with Cu3Ge at 2.08 Å beneath it as cut"}, "method": {"name": "r²SCAN on a slab", "program": "dft", "known_error": "In our r²SCAN tests, work functions were 0.2 eV too low on average and up to 0.7 (37 faces of 16 crystals), and five elements' mean surface energies within 21% of measurement; compounds' are untested."}, "notes": ["The surface stress is rough: in our test on one face of a metal, it went from 0.8 to 1.9 N/m with the mesh and the thickness.", "The cut breaks 25.3 Cu–Cu (2.56 to 2.59 Å) and 25.3 Cu–Ge (2.56 to 2.59 Å) bonds per nm², for the two new faces together.", "The slab is bare and stoichiometric. A learned potential (PET-OMat) chose its cut and starting positions, from which r²SCAN relaxed it. A reconstruction may have been missed, and no other thickness was tried."], "structure": {"origin_choice": 2, "cell": {"a": 4.166, "b": 5.251, "c": 4.522}, "sites": [["Cu", "2a", 0.25, 0.25, 0.1644], ["Cu", "4e", 0.25, 0.0013, 0.6639], ["Ge", "2b", 0.25, 0.75, 0.1757]], "relaxed_in": "r²SCAN", "starting_structure": "a calculated one from the Materials Project", "slab": {"atoms": 24, "thickness_A": 12.5, "surface_cell": {"a": 4.52, "b": 5.25, "gamma": 90.0}}}, "values": {"surface_energy_J_per_m2": 1.08, "work_function_eV": 4.83, "tensile_surface_stress_averaged_over_directions_N_per_m": 4.1, "outer_atoms_move_out_from_slab_middle_A": {"Cu": 0.0, "Ge": 0.14}}, "measured": ["Measured on Cu3Ge (ε1, orthorhombic, Pmmn): work function 4.47 eV (film, epitaxial on c-plane sapphire, average, calibrated against HOPG, KPFM)."], "ground_state": {"method": "r²SCAN", "program": "dft", "energy_above_hull_meV_per_atom": 15, "magnetic_order": "none"}, "run_times": {"this_property": ["The learned potential PET-OMat, first guess at the structure, which DFT may not use (8 atoms): 11 s on 4 vCPUs (AMD EPYC).", "The learned potential PET-OMat, screening and relaxations of candidate slabs, 3 runs (at most 112 atoms): from 14 s (1 face) to 69 s (12 faces) on 16 vCPUs (AMD EPYC), summing to 1.8 min.", "r²SCAN relaxation in a fixed cell, 5 runs (cell with vacuum, 4 steps): from 1.8 min (24 atoms, 56 k-points) to 26 min (48 atoms, 36 k-points) on 16 vCPUs, summing to 49 min.", "r²SCAN single point, 9 runs: from 17 s (8 atoms, 2,112 k-points) to 13 min (48 atoms, 78 k-points, cell with vacuum) on 16 vCPUs, summing to 24 min.", "Together these used 20 vCPU-hours.", "These runs were for 5 cuts of its faces together."]}}